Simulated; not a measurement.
{"formula": "Mg3PdAg2", "space_group": "P4/mmm", "property": "electron–phonon coupling and superconductivity", "method": {"name": "Harmonic phonons and their coupling to the electrons by linear response in r²SCAN, without spin–orbit coupling, and then the isotropic Eliashberg equations, with an assumed μ* of 0.13, the conventional value (arXiv:cond-mat/9604124), which we take at the phonons' root mean square energy", "program": "dft", "known_error": "In our tests on 39 superconductors it gave 0.3 to 5.5 times the measured transition temperature, and typically 1.3 times, on 20 its λ was typically 1.5 times the value inferred from experiment, and a few metals that hardly superconduct, or don't, got transitions of up to 12 K."}, "notes": ["The mesh of phonons stands for a supercell 13 Å wide. The electrons' smearing of 0.4 eV, with which the phonons were calculated, can hide a weak charge-density wave. For the sums over the Fermi surface, the phonons and their coupling were interpolated onto a much denser mesh.", "With an eighth of the points on the mesh for the Fermi surface, λ comes out within 1%. The full mesh's density of states is within 3% of the converged one. The phonons' own mesh wasn't refined. At q = (0, 0, 0.5), q = (0.5, 0, 0.5) and q = (0.5, 0.5, 0.5) in the reciprocal axes of the cell that is given, where a distortion would double the primitive cell, the phonons are merely interpolated, so an instability there could be missed.", "A transition temperature of zero means that none was found down to 0.1 K."], "values": {"electron_phonon_coupling_lambda": 0.23, "lambda_by_the_element_that_moves": {"Mg": 0.07, "Pd": 0.05, "Ag": 0.11}, "three_lowest_branches_share_of_lambda_percent": 31, "most_strongly_coupled_share_of_the_zone_that_gives_half_of_lambda_percent": 45, "superconducting_temperature_K": 0.0, "superconducting_temperature_at_other_mu_star_K": {"0.10": 0, "0.16": 0}, "superconducting_temperature_anisotropic_K": 0.0, "sommerfeld_coefficient_with_phonon_enhancement_mJ_per_K2_per_mol_of_formula_units": 5.3, "states_of_both_spins_at_fermi_level_per_eV_per_atom": 0.3, "plasma_energy_eV": 7.9, "root_mean_square_fermi_speed_1e6_m_per_s": 1.17, "coupling_weighted_logarithmic_mean_phonon_energy_meV": 13, "coupling_weighted_root_mean_square_phonon_energy_meV": 18, "lambda_times_mean_square_phonon_energy_meV2": 76, "phonon_energy_below_which_half_of_lambda_lies_meV": 11, "highest_phonon_energy_meV": 35}, "structure": {"cell": {"a": 3.225, "c": 9.96}, "sites": [["Mg", "1a", 0, 0, 0], ["Mg", "2g", 0, 0, 0.3472], ["Pd", "1d", 0.5, 0.5, 0.5], ["Ag", "2h", 0.5, 0.5, 0.1746]], "relaxed_in": "r²SCAN", "starting_structure": "a calculated one from the Alexandria database"}, "ground_state": {"method": "r²SCAN", "program": "dft", "energy_above_hull_meV_per_atom": 0, "magnetic_order": "none"}, "run_times": {"this_property": ["r²SCAN single point, 2 runs (6 atoms): 6 s (100 k-points) and 12 s (864 k-points) on 4 vCPUs (Intel Xeon).", "r²SCAN relaxation (6 atoms, 384 k-points, 3 steps): 11 s on 4 vCPUs (Intel Xeon).", "r²SCAN DFPT electron–phonon coupling with its ground state, Boltzmann resistivity and Eliashberg equations (6 atoms, 432 k-points, 16-point q-mesh, 8,192-point fine k- and q-mesh): 18 min on 60 vCPUs (Intel Xeon).", "Together these used 18 vCPU-hours."]}}